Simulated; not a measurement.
{"formula": "Mg3Ga2", "space_group": "R-3c", "property": "plasma frequency and Fermi velocity", "method": {"name": "r²SCAN", "program": "The DFT code and BoltzTraP2 26.3.1", "known_error": "In our tests on 28 metals, its plasma frequencies missed the measured ones by 13% in the median and were mostly too high, most of all in the magnets Fe and FeSn, at 1.7 and 2.6 times the measured."}, "notes": ["BoltzTraP2 interpolated the bands from 2312 irreducible k-points. The sums over the Fermi surface are at 300 K, without spin–orbit coupling. The plasma frequency is Drude's, unscreened. All electrons are taken to have one mean free path λ, which isn't calculated. Correlations that make electrons heavier are left out."], "structure": {"cell": {"a": 7.896, "c": 11.213}, "sites": [["Mg", "18e", 0.3094, 0, 0.25], ["Ga", "12c", 0, 0, 0.1195]], "relaxed_in": "r²SCAN", "starting_structure": "a calculated one from the Alexandria database"}, "values": {"plasma_frequency_eV": 6.71, "rms_fermi_velocity_1e5_m_per_s": 10.2, "resistivity_times_mean_free_path_1e-16_ohm_m2": 11.8, "lowest_plasma_frequency_eV": 5.29, "highest_plasma_frequency_eV": 8.89, "resistivity_times_mean_free_path_along_best_axis_1e-16_ohm_m2": 7.57, "resistivity_times_mean_free_path_along_worst_axis_1e-16_ohm_m2": 16.4}, "ground_state": {"method": "r²SCAN", "program": "dft", "energy_above_hull_meV_per_atom": 85, "magnetic_order": "none"}, "notes_on_the_results": {"notes": ["The plasma frequency is 5.29 eV in the ab plane and 8.89 along c, with a root mean square of 6.71. On their own k-mesh, these sums have 0.34 states per eV and atom at the Fermi level.", "The resistivity times λ is 16.4 × 10⁻¹⁶ Ω m² in the ab plane and 7.57 along c, with a harmonic mean of 11.8.", "The remaining notes are on the crystal's structure and ground state.", "Another structure of this formula, one from Alexandria in space group P4/mbm, lies 44 meV per atom below the crystal."]}, "run_times": {"this_property": ["r²SCAN single point with band energies (10 atoms, 256 k-points, bands at 58 k-points): 20 s on 4 vCPUs (Intel Xeon).", "r²SCAN single point with band energies, 8 runs (10 atoms, 256 k-points): from 9 s (bands at 320 k-points) to 28 s (bands at 2,312 k-points) on 16 vCPUs (Intel Xeon), summing to 2.0 min.", "BoltzTraP2, band interpolation and Boltzmann transport, 5 runs (10 atoms): from 10 s (6 bands, 58 irreducible k-points) to 56 s (7 bands, 2,312 irreducible k-points) on 4 vCPUs (AMD EPYC), summing to 2.1 min.", "Together these used 43 vCPU-minutes."]}}